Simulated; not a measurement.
{"formula": "BaAgZn2", "space_group": "Cmcm", "property": "electric field gradients and quadrupole couplings", "method": {"name": "r²SCAN", "program": "dft", "known_error": "In our tests on 74 crystals, 83 quadrupole couplings of various elements lay typically 10% from the measured ones, and within 25% four times in five, though small ones can be far off."}, "notes": ["The gradients are for atoms at rest. Vzz is the tensor's principal value of largest size. A coupling is the size of eQVzz/h, for the isotope's tabulated quadrupole moment Q (Stone, IAEA, INDC(NDS)-0833, 2021)."], "caution": "Some of these results are doubtful; see the notes after them.", "structure": {"cell": {"a": 4.289, "b": 11.905, "c": 7.86}, "sites": [["Ba", "4c", 0, 0.0435, 0.25], ["Ag", "4c", 0, 0.7719, 0.25], ["Zn", "8f", 0, 0.3161, 0.0605]], "relaxed_in": "r²SCAN", "starting_structure": "a calculated one from the Alexandria database"}, "values": {"sites": {"Ba": {"Vzz_1e21_V_per_m2": -7.19, "asymmetry": 1.0, "isotope": "137Ba", "quadrupole_coupling_size_MHz": 41.0, "highest_NQR_line_MHz": 23.7}, "Ag": {"Vzz_1e21_V_per_m2": 11.6, "asymmetry": 0.46}, "Zn": {"Vzz_1e21_V_per_m2": 3.94, "asymmetry": 0.27, "Vzz_axis": "at 77° to its shortest bond (to Ag)", "isotope": "67Zn", "quadrupole_coupling_size_MHz": 11.6, "highest_NQR_line_MHz": 3.44}}}, "ground_state": {"method": "r²SCAN", "program": "dft", "energy_above_hull_meV_per_atom": 74, "magnetic_order": "none"}, "notes_on_the_results": {"notes": ["At Ba and Ag, a coarser mesh of k-points may change the gradient by up to a quarter, or by 0.04 × 10²¹ V/m² where it is small.", "Where the asymmetry is near 1, Vzz's sign and axis say little."]}, "run_times": {"this_property": ["r²SCAN single point with electric field gradients, 2 runs (8 atoms): 18 s (2,100 k-points) and 23 s (960 k-points) on 16 vCPUs."]}}